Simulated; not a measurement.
{"material": "amorphous SiO₂/largely crystalline HfO₂ with an oxide layer of 50% Al and 50% Be, at 3.6×10¹⁴ cations/cm²", "family": "thinner and thicker dipole layers between amorphous silica and largely crystalline hafnia", "design": {"dopant": "Be", "codopant": "Al", "share": 50, "cations": 4}, "added_cations_1e14_per_cm2": {"Al": 1.81, "Be": 1.81}, "method": "Learned potentials made this structure. NEP89 quenched the two films, and PET-MAD relaxed them, and then, with every mass set to 25 u, melted the middle of the stack at 5000 K, held it at 3200 K for 4.5 ps, cooled it to 1400 K in 9 ps and then to 100 K, and relaxed it. r²SCAN at 500 eV (PAW, Γ point, dipole correction) then relaxed it for up to 12 steps, towards 0.12 eV/Å. Atoms tagged 0 stayed where the potentials put them, and those tagged 2 moved as one body. The undoped stacks' and crystalline oxides' values were calculated beforehand in the DFT code, with the same PAW files. A threshold shift is the vacuum step of a blank, which is the same stack with a layer of HfO₂, less this stack's. The blank's layer has as many cations as this one. What HSE06 adds to the blank is taken from a blank with eight. No cell was tested for whether bonds still join the silica to the hafnia.", "check_against_measurements": "At this dose the method failed its check. With La, Al and Y, mean shifts from the blank were 0.165 V off, where predicting no shift gives 0.166, though the three came out in the measured order. From the stack with no layer, which wasn't the check's zero, they were 0.05 V off. The measured values were interpolated or scaled from other doses, and the other elements and quantities are unchecked at this one. Measured with Al alone, in other stacks: +40 mV for each 10¹⁴/cm² (Suarez-Segovia et al., IEEE Electron Device Letters), and +0.12 V for 0.56 nm of its oxide (Zheng et al., IEEE Transactions on Electron Devices, 2022). No measured shift was compared for Be.", "limits": "There is no silicon channel, gate metal or fixed charge, and the layer was put at the interface by hand. The potentials have no explicit long-range electrostatics. PET-MAD's energies favour large dipoles more than r²SCAN's do, so it probably exaggerates differences between layers. The slab's free faces can set its gap. The melt's height is fixed by an assumed volume for each oxide, which the added thickness mostly repeats.", "note": "This is one small glass. Its step scatters from glass to glass by 0.6 to 1.2 V, depending on the layer, so only the mean of many is a prediction. A state's shares are as the DFT code divides it among the atoms, and another division would give other shares.", "zero_of_the_shifts": "The blank only adds HfO₂ to HfO₂, which should shift nothing, yet its vacuum step lies 0.21 ± 0.05 V from that of the stack with no layer, for an unknown cause. So the zero of these shifts is unsure by about that much, and those from the blank were mostly more negative than the measured ones.", "threshold_shift_of_all_cells_V": {"mean": 0.135, "standard_error": 0.071, "cells": 126, "mean_from_the_stack_with_no_layer": 0.341}, "r2SCAN": {"vacuum_step_hafnia_less_silica_eV": -1.849, "slab_gap_eV": 3.981, "highest_filled_state_shares": {"O": 0.95, "Si": 0.04, "Hf": 0.0, "Al": 0.01, "Be": 0.0}, "lowest_empty_state_shares": {"O": 0.4, "Si": 0.0, "Hf": 0.6, "Al": 0.0, "Be": 0.0}, "threshold_shift_V": 0.181, "largest_force_left_eV_per_angstrom": 0.1, "dopants": {"Al": {"effective_coordination_number": 3.74, "oxygen_bond_angstrom": 1.792, "share_of_its_oxygens_on_Si": 0.43, "share_of_its_oxygens_on_Hf": 0.57}, "Be": {"effective_coordination_number": 3.14, "oxygen_bond_angstrom": 1.603, "share_of_its_oxygens_on_Si": 0.29, "share_of_its_oxygens_on_Hf": 0.86}}, "Si_O_Si_bridges": 45, "oxygens_on_one_Si": 6, "O_O_bonds": 0}, "structure_from_the_learned_potentials": {"cell_angstrom": [10.5, 10.5, 27.0], "elements": "O O O Si O O Si O O Si Si Si O O Si Si O Si O Si O Si Si Si O O Si O Si O O O Si Si O O Si O O Si O O Si O O O O O O O O O O Si O Si Si O O Si O O O O O O O O Si O O O O O O O Hf Hf Hf Hf Hf Hf O Hf O Hf O O O O Hf O Hf O O O Hf O O Hf O O O O O O Hf Hf O O O O Hf Hf O O O O O O O O O O Hf O O O O O Hf Hf Hf Hf O Hf O Hf O O O O O Hf O Al Be Be Al O O O O", "tags": "100100001000001110111101111100100010100001000010111100110001100001110101211222212111111212221122221122111111212121212111212221212211222212121221111111111", "positions_angstrom": [[1.125, 9.291, 13.2], [1.394, 6.51, 7.305], [8.62, 4.161, 5.047], [0.902, 6.097, 10.593], [8.257, 10.079, 8.587], [5.277, 7.773, 5.519], [3.845, 8.242, 6.087], [9.301, 0.424, 6.486], [4.684, 8.401, 9.974], [4.896, 7.31, 8.798], [1.675, 0.043, 8.673], [8.517, 4.153, 8.175], [9.757, 8.275, 7.219], [2.667, 0.768, 7.636], [8.556, 9.834, 10.19], [6.395, 1.271, 10.875], [6.117, 2.124, 12.196], [6.628, 7.547, 6.373], [4.541, 5.829, 9.346], [2.786, 9.023, 13.561], [5.121, 0.287, 10.714], [7.888, 7.741, 12.052], [4.367, 3.67, 6.09], [3.963, 9.664, 10.698], [10.123, 9.606, 10.768], [10.248, 5.189, 11.294], [8.638, 4.952, 11.178], [1.222, 7.416, 11.533], [2.022, 5.938, 5.922], [6.277, 7.185, 7.94], [6.829, 8.246, 13.125], [3.202, 4.806, 5.956], [3.911, 0.792, 6.625], [8.727, 9.536, 7.137], [6.469, 2.164, 9.508], [3.847, 7.892, 7.691], [0.208, 8.614, 11.985], [3.892, 2.138, 5.667], [4.679, 3.568, 7.679], [0.535, 7.675, 8.025], [0.061, 2.708, 6.216], [8.176, 3.699, 12.05], [7.195, 4.681, 5.718], [7.486, 8.92, 6.305], [1.434, 8.998, 8.269], [0.747, 5.16, 5.205], [7.778, 8.482, 10.614], [3.81, 9.864, 5.844], [0.13, 6.877, 9.372], [7.849, 0.553, 10.973], [7.758, 6.173, 11.75], [2.87, 10.463, 14.366], [7.202, 4.192, 7.256], [10.064, 4.243, 5.867], [2.973, 4.911, 14.257], [3.827, 4.695, 10.314], [5.148, 2.332, 8.608], [7.341, 6.294, 5.656], [0.371, 0.977, 8.472], [7.103, 3.045, 13.097], [2.593, 10.336, 10.047], [2.702, 7.331, 5.333], [9.688, 4.899, 7.318], [8.979, 2.593, 8.292], [5.714, 4.137, 5.24], [2.208, 5.184, 10.293], [4.115, 3.112, 9.863], [8.268, 4.781, 9.612], [9.943, 1.676, 7.34], [4.388, 4.919, 11.804], [5.21, 1.019, 7.621], [3.612, 9.127, 12.191], [9.983, 0.833, 21.953], [2.667, 2.106, 17.298], [8.199, 1.17, 16.481], [1.233, 3.226, 19.937], [2.986, 4.644, 20.418], [1.233, 1.981, 21.525], [8.239, 7.226, 21.528], [9.608, 5.569, 16.346], [6.485, 4.645, 20.417], [8.136, 2.717, 17.901], [6.392, 1.671, 18.186], [8.324, 8.293, 17.704], [10.222, 2.386, 17.243], [3.161, 0.37, 16.355], [6.505, 9.422, 18.282], [8.245, 8.475, 19.945], [6.46, 4.205, 18.177], [1.235, 5.754, 20.137], [9.986, 9.89, 20.431], [1.237, 8.475, 19.944], [1.301, 3.587, 17.802], [10.195, 7.461, 16.846], [9.989, 8.522, 21.907], [2.985, 8.524, 21.901], [8.234, 1.979, 21.523], [2.983, 3.276, 21.893], [5.266, 6.739, 17.072], [6.523, 5.236, 16.271], [9.984, 3.275, 21.898], [4.734, 0.505, 20.134], [9.888, 9.544, 18.337], [7.36, 8.836, 15.947], [5.337, 6.364, 14.636], [1.298, 9.886, 16.147], [4.543, 8.34, 17.9], [3.482, 6.203, 15.843], [4.736, 5.758, 20.13], [2.766, 7.397, 17.391], [6.482, 3.275, 21.889], [4.652, 4.376, 16.27], [2.983, 9.892, 20.427], [6.434, 0.274, 16.666], [2.99, 6.081, 21.946], [4.892, 1.537, 16.21], [8.237, 0.502, 20.138], [10.049, 4.716, 18.227], [7.984, 2.135, 14.057], [10.47, 4.195, 14.85], [2.984, 0.835, 21.949], [7.93, 6.389, 17.52], [1.232, 0.503, 20.14], [4.732, 3.232, 19.934], [6.484, 9.893, 20.426], [4.714, 9.521, 16.314], [6.486, 6.082, 21.945], [7.986, 6.24, 15.069], [8.24, 3.226, 19.936], [8.237, 5.755, 20.134], [9.577, 2.311, 15.204], [4.646, 3.036, 17.749], [4.733, 1.981, 21.519], [4.738, 7.228, 21.524], [9.985, 6.08, 21.95], [9.986, 4.641, 20.422], [8.186, 3.935, 16.29], [1.236, 7.227, 21.529], [1.582, 5.131, 16.348], [6.487, 8.524, 21.898], [2.961, 9.819, 18.252], [4.736, 8.48, 19.942], [6.482, 0.835, 21.947], [1.114, 8.671, 17.679], [0.365, 1.184, 14.427], [4.673, 4.981, 13.487], [1.52, 4.591, 14.852], [1.123, 10.419, 14.57], [6.859, 7.585, 14.702], [2.973, 7.753, 14.519], [3.105, 4.367, 18.402], [6.14, 4.055, 13.938], [9.385, 8.015, 12.678]]}, "structure_after_r2SCAN": {"cell_angstrom": [10.5, 10.5, 27.0], "elements": "O O O Si O O Si O O Si Si Si O O Si Si O Si O Si O Si Si Si O O Si O Si O O O Si Si O O Si O O Si O O Si O O O O O O O O O O Si O Si Si O O Si O O O O O O O O Si O O O O O O O Hf Hf Hf Hf Hf Hf O Hf O Hf O O O O Hf O Hf O O O Hf O O Hf O O O O O O Hf Hf O O O O Hf Hf O O O O O O O O O O Hf O O O O O Hf Hf Hf Hf O Hf O Hf O O O O O Hf O Al Be Be Al O O O O", "tags": "100100001000001110111101111100100010100001000010111100110001100001110101211222212111111212221122221122111111212121212111212221212211222212121221111111111", "positions_angstrom": [[1.058, 9.359, 13.122], [1.394, 6.51, 7.305], [8.62, 4.161, 5.047], [0.878, 6.093, 10.59], [8.257, 10.079, 8.587], [5.277, 7.773, 5.519], [3.845, 8.242, 6.087], [9.301, 0.424, 6.486], [4.668, 8.383, 9.983], [4.896, 7.31, 8.798], [1.675, 0.043, 8.673], [8.517, 4.153, 8.175], [9.757, 8.275, 7.219], [2.667, 0.768, 7.636], [8.531, 9.833, 10.174], [6.378, 1.274, 10.852], [6.036, 2.143, 12.148], [6.628, 7.547, 6.373], [4.518, 5.823, 9.313], [2.713, 9.111, 13.494], [5.115, 0.289, 10.652], [7.846, 7.752, 11.99], [4.367, 3.67, 6.09], [3.958, 9.67, 10.672], [10.099, 9.613, 10.727], [10.217, 5.198, 11.303], [8.609, 4.956, 11.177], [1.184, 7.417, 11.534], [2.022, 5.938, 5.922], [6.277, 7.185, 7.94], [6.753, 8.318, 12.994], [3.202, 4.806, 5.956], [3.911, 0.792, 6.625], [8.727, 9.536, 7.137], [6.478, 2.18, 9.495], [3.847, 7.892, 7.691], [0.159, 8.622, 11.938], [3.892, 2.138, 5.667], [4.679, 3.568, 7.679], [0.535, 7.675, 8.025], [0.061, 2.708, 6.216], [8.126, 3.707, 12.048], [7.195, 4.681, 5.718], [7.486, 8.92, 6.305], [1.434, 8.998, 8.269], [0.747, 5.16, 5.205], [7.776, 8.456, 10.538], [3.81, 9.864, 5.844], [0.119, 6.877, 9.368], [7.817, 0.532, 10.988], [7.72, 6.177, 11.734], [2.78, 10.585, 14.232], [7.202, 4.192, 7.256], [10.064, 4.243, 5.867], [2.863, 5.013, 14.15], [3.799, 4.687, 10.275], [5.148, 2.332, 8.608], [7.341, 6.294, 5.656], [0.371, 0.977, 8.472], [6.998, 3.08, 13.053], [2.584, 10.339, 10.043], [2.702, 7.331, 5.333], [9.688, 4.899, 7.318], [8.979, 2.593, 8.292], [5.714, 4.137, 5.24], [2.176, 5.179, 10.27], [4.092, 3.097, 9.842], [8.264, 4.782, 9.61], [9.943, 1.676, 7.34], [4.356, 4.931, 11.756], [5.21, 1.019, 7.621], [3.598, 9.158, 12.169], [9.862, 0.963, 21.797], [2.548, 2.247, 17.154], [8.129, 1.254, 16.407], [1.113, 3.357, 19.781], [2.865, 4.774, 20.263], [1.112, 2.111, 21.369], [8.118, 7.356, 21.372], [9.498, 5.696, 16.207], [6.365, 4.775, 20.262], [8.034, 2.834, 17.764], [6.269, 1.806, 18.034], [8.209, 8.425, 17.554], [10.126, 2.502, 17.105], [3.047, 0.51, 16.213], [6.391, 9.562, 18.132], [8.124, 8.605, 19.79], [6.346, 4.337, 18.04], [1.114, 5.884, 19.982], [9.865, 10.02, 20.275], [1.116, 8.606, 19.789], [1.189, 3.715, 17.658], [10.085, 7.588, 16.693], [9.868, 8.652, 21.752], [2.864, 8.654, 21.745], [8.114, 2.109, 21.367], [2.862, 3.406, 21.738], [5.147, 6.87, 16.942], [6.424, 5.353, 16.146], [9.863, 3.405, 21.743], [4.613, 0.636, 19.979], [9.776, 9.673, 18.187], [7.23, 8.95, 15.804], [5.23, 6.461, 14.513], [1.184, 10.014, 15.989], [4.43, 8.482, 17.744], [3.355, 6.3, 15.761], [4.616, 5.888, 19.974], [2.648, 7.527, 17.284], [6.362, 3.405, 21.733], [4.549, 4.488, 16.129], [2.862, 10.022, 20.272], [6.331, 0.419, 16.508], [2.869, 6.211, 21.791], [4.772, 1.677, 16.072], [8.116, 0.632, 19.983], [9.927, 4.834, 18.081], [7.82, 2.142, 14.042], [10.362, 4.285, 14.726], [2.864, 0.966, 21.794], [7.834, 6.522, 17.388], [1.112, 0.634, 19.984], [4.611, 3.362, 19.779], [6.363, 10.023, 20.271], [4.599, 9.667, 16.167], [6.366, 6.212, 21.79], [7.868, 6.36, 14.948], [8.12, 3.356, 19.781], [8.116, 5.885, 19.979], [9.483, 2.402, 15.083], [4.53, 3.16, 17.602], [4.612, 2.112, 21.363], [4.617, 7.358, 21.369], [9.864, 6.21, 21.795], [9.865, 4.772, 20.267], [8.083, 4.044, 16.157], [1.116, 7.357, 21.374], [1.451, 5.265, 16.214], [6.367, 8.654, 21.743], [2.842, 9.964, 18.096], [4.615, 8.61, 19.787], [6.361, 0.965, 21.792], [0.993, 8.806, 17.517], [0.27, 1.3, 14.261], [4.58, 5.043, 13.438], [1.406, 4.709, 14.718], [1.03, 10.539, 14.423], [6.727, 7.688, 14.578], [2.863, 7.861, 14.478], [2.989, 4.513, 18.244], [6.055, 4.121, 13.875], [9.333, 8.039, 12.636]]}, "run_times": ["melt and quench of 2 cells with the learned potential PET-MAD, 64 runs (153 atoms): 2,022 to 5,559 s each on 4 vCPUs (AMD EPYC, Intel Xeon).", "r²SCAN relaxation, 128 runs (153 atoms): 87 to 717 s each on 16 vCPUs (AMD EPYC, Intel Xeon).", "HSE06 single point, 4 runs (153 atoms): 352 to 826 s each on 16 vCPUs (AMD EPYC, Intel Xeon)."]}